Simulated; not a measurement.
{"material": "amorphous SiO₂/largely crystalline HfO₂ with an oxide layer of U, at 10.9×10¹⁴ cations/cm²", "family": "thinner and thicker dipole layers between amorphous silica and largely crystalline hafnia", "design": {"dopant": "U", "codopant": null, "share": 50, "cations": 12}, "added_cations_1e14_per_cm2": {"U": 10.88}, "method": "Learned potentials made this structure. NEP89 quenched the two films, and PET-MAD relaxed them, and then, with every mass set to 25 u, melted the middle of the stack at 5000 K, held it at 3200 K for 4.5 ps, cooled it to 1400 K in 9 ps and then to 100 K, and relaxed it. r²SCAN at 500 eV (PAW, Γ point, dipole correction) then relaxed it for up to 12 steps, towards 0.12 eV/Å. Atoms tagged 0 stayed where the potentials put them, and those tagged 2 moved as one body. The undoped stacks' and crystalline oxides' values were calculated beforehand in the DFT code, with the same PAW files. A threshold shift is the vacuum step of a blank, which is the same stack with a layer of HfO₂, less this stack's. The blank's layer has as many cations as this one. What HSE06 adds to the blank is taken from a blank with eight. No cell was tested for whether bonds still join the silica to the hafnia.", "check_against_measurements": "At this dose the method failed its check. With La, Al and Y, mean shifts from the blank were 0.37 V off, where predicting no shift gives 0.29, though the three came out in the measured order. From the stack with no layer, which wasn't the check's zero, they were 0.20 V off. The measured values were interpolated or scaled from other doses, and the other elements and quantities are unchecked at this one. No measured shift was compared for U.", "limits": "There is no silicon channel, gate metal or fixed charge, and the layer was put at the interface by hand. The potentials have no explicit long-range electrostatics. PET-MAD's energies favour large dipoles more than r²SCAN's do, so it probably exaggerates differences between layers. The slab's free faces can set its gap. The melt's height is fixed by an assumed volume for each oxide, which the added thickness mostly repeats.", "note": "This is one small glass. Its step scatters from glass to glass by 0.6 to 1.2 V, depending on the layer, so only the mean of many is a prediction. A state's shares are as the DFT code divides it among the atoms, and another division would give other shares.", "zero_of_the_shifts": "The blank only adds HfO₂ to HfO₂, which should shift nothing, yet its vacuum step lies 0.41 ± 0.05 V from that of the stack with no layer, for an unknown cause. So the zero of these shifts is unsure by about that much, and those from the blank were mostly more negative than the measured ones. This layer's mean shift is negative from the blank and positive from the stack with no layer, so the calculation doesn't show which way it moves a threshold.", "threshold_shift_of_all_cells_V": {"mean": -0.301, "standard_error": 0.068, "cells": 117, "mean_from_the_stack_with_no_layer": 0.096}, "r2SCAN": {"vacuum_step_hafnia_less_silica_eV": -0.798, "slab_gap_eV": 0.609, "highest_filled_state_shares": {"O": 0.93, "Si": 0.0, "Hf": 0.06, "U": 0.0}, "lowest_empty_state_shares": {"O": 0.08, "Si": 0.0, "Hf": 0.0, "U": 0.92}, "threshold_shift_V": -1.006, "largest_force_left_eV_per_angstrom": 0.705, "dopants": {"U": {"effective_coordination_number": 4.21, "oxygen_bond_angstrom": 1.999, "share_of_its_oxygens_on_Si": 0.43, "share_of_its_oxygens_on_Hf": 0.18}}, "Si_O_Si_bridges": 34, "oxygens_on_one_Si": 28, "O_O_bonds": 0}, "structure_from_the_learned_potentials": {"cell_angstrom": [10.5, 10.5, 33.0], "elements": "O O Si O O O O O O Si Si O Si Si Si O O O Si O O O Si O O O Si Si O O Si O O O Si O Si O O Si O O O O O Si O Si O Si Si O O Si Si Si O O O O O Si O O O O Si Si O O O O Hf Hf O Hf O O Hf O Hf O O Hf Hf O Hf O Hf O O O O O O Hf O O O O O Hf O Hf O O Hf Hf O O Hf O O O O O O O O O Hf O O O O Hf O O Hf Hf Hf O O Hf O Hf Hf O O O O O Hf O O O O U O O O O O O O O O U O U U O U O U O O O O O O O O O O U O U O U U O O O U O O O U O O O", "tags": "100001000111110101000100000111101001000111011101100111001001000100101010111212121111222121222211111122111121212122212122121122121111222222221122111111111111111111111111111111111111111111111111", "positions_angstrom": [[5.116, 4.249, 10.359], [2.27, 1.735, 8.596], [4.449, 5.534, 6.398], [8.019, 7.15, 5.406], [8.524, 3.012, 6.63], [4.591, 0.627, 16.263], [5.318, 6.712, 5.658], [0.569, 9.319, 8.846], [6.514, 10.289, 7.896], [2.87, 0.777, 9.772], [6.384, 4.486, 14.49], [5.839, 8.684, 9.943], [1.771, 0.995, 14.565], [0.636, 0.876, 11.663], [6.81, 8.898, 8.713], [9.569, 8.561, 16.369], [5.598, 1.404, 6.033], [8.337, 9.043, 9.333], [6.651, 0.181, 6.298], [6.735, 7.722, 7.604], [9.37, 0.597, 8.049], [6.647, 10.26, 11.975], [8.494, 4.187, 7.743], [1.124, 5.967, 8.521], [9.398, 8.479, 7.097], [2.342, 7.92, 7.375], [1.857, 1.486, 7.008], [9.789, 3.366, 10.394], [3.979, 1.734, 10.481], [6.936, 9.376, 17.422], [5.933, 2.325, 19.421], [7.057, 4.287, 8.443], [8.419, 9.025, 13.994], [2.818, 5.676, 6.304], [5.484, 4.293, 8.788], [9.954, 10.265, 11.589], [4.62, 2.615, 6.531], [8.17, 0.663, 5.861], [8.886, 5.684, 7.327], [6.226, 8.782, 11.531], [1.954, 0.255, 10.975], [2.385, 6.212, 10.911], [1.88, 10.378, 6.776], [6.97, 5.353, 15.736], [8.717, 0.667, 16.742], [0.918, 6.017, 10.164], [4.791, 5.529, 7.994], [0.205, 9.577, 19.604], [9.232, 9.99, 19.059], [1.972, 9.331, 8.01], [1.638, 6.504, 7.055], [8.407, 2.993, 11.143], [5.64, 5.439, 13.366], [4.485, 3.018, 11.312], [9.27, 1.555, 6.726], [6.573, 7.714, 5.984], [9.078, 1.362, 13.479], [0.367, 1.914, 6.449], [4.869, 4.063, 5.798], [1.988, 8.014, 16.113], [4.868, 2.918, 8.132], [9.285, 6.987, 6.444], [3.149, 9.836, 9.002], [9.932, 2.105, 19.317], [9.59, 3.572, 8.771], [6.321, 9.27, 5.511], [1.984, 4.254, 18.019], [9.541, 9.507, 8.353], [0.302, 2.153, 10.737], [3.066, 2.214, 6.211], [0.146, 4.718, 10.769], [0.346, 6.641, 6.053], [4.649, 4.458, 23.462], [8.084, 4.176, 23.57], [3.038, 8.921, 20.673], [3.017, 0.654, 26.057], [7.307, 2.718, 20.182], [8.267, 9.745, 25.578], [3.053, 6.842, 22.14], [6.516, 7.34, 27.592], [1.288, 9.918, 23.028], [3.739, 6.609, 20.062], [3.504, 4.853, 21.764], [6.47, 1.55, 22.033], [10.017, 5.901, 26.068], [3.013, 4.527, 27.542], [8.27, 3.237, 27.165], [1.544, 5.806, 17.907], [4.768, 8.488, 27.162], [0.363, 9.618, 21.195], [1.268, 7.017, 25.776], [4.766, 1.772, 25.771], [4.767, 7.02, 25.774], [3.015, 9.778, 27.525], [9.165, 4.726, 19.208], [8.354, 9.686, 23.351], [3.756, 8.875, 17.959], [1.112, 6.72, 21.782], [5.691, 2.411, 12.215], [9.758, 5.857, 24.003], [10.015, 7.34, 27.591], [3.017, 5.9, 26.068], [6.156, 3.007, 23.37], [0.962, 2.694, 23.779], [6.571, 0.231, 23.845], [5.824, 5.249, 21.649], [6.516, 5.904, 26.065], [4.528, 9.561, 23.4], [10.021, 2.087, 27.585], [5.767, 2.971, 17.968], [8.267, 8.491, 27.163], [0.501, 8.092, 18.958], [8.272, 4.496, 25.585], [1.271, 1.771, 25.766], [1.262, 9.743, 25.578], [2.943, 0.403, 23.944], [6.519, 9.783, 27.534], [3.0, 3.073, 23.372], [4.772, 9.744, 25.579], [10.022, 4.529, 27.543], [9.82, 6.951, 22.475], [3.017, 2.084, 27.592], [8.535, 3.209, 17.045], [0.669, 3.172, 21.789], [4.762, 4.493, 25.586], [4.766, 3.236, 27.167], [6.506, 5.502, 24.018], [6.517, 4.53, 27.536], [9.303, 3.388, 20.758], [7.334, 9.654, 19.578], [2.769, 3.06, 21.227], [4.852, 2.55, 20.66], [8.266, 7.02, 25.774], [10.019, 0.652, 26.058], [6.517, 2.09, 27.588], [1.267, 8.487, 27.163], [6.517, 0.654, 26.06], [3.019, 7.337, 27.594], [10.016, 9.781, 27.533], [8.268, 1.771, 25.772], [3.294, 5.931, 23.971], [7.758, 10.399, 21.506], [1.27, 3.236, 27.164], [1.267, 4.492, 25.583], [2.167, 3.842, 19.538], [10.176, 8.7, 23.503], [8.287, 6.791, 17.83], [7.586, 9.606, 15.639], [3.482, 1.433, 18.571], [10.432, 7.247, 10.574], [6.143, 5.741, 18.988], [5.029, 7.799, 22.411], [1.109, 1.32, 13.144], [1.234, 0.043, 18.772], [7.636, 7.85, 11.691], [7.802, 7.895, 22.913], [1.059, 3.124, 17.302], [4.21, 2.414, 16.512], [5.869, 8.285, 19.775], [7.485, 1.761, 12.79], [4.512, 6.914, 18.419], [6.841, 0.665, 14.693], [8.012, 4.939, 17.535], [3.511, 3.934, 12.221], [3.395, 10.433, 19.713], [4.919, 0.17, 21.831], [2.649, 10.128, 14.459], [3.434, 4.207, 17.216], [7.551, 3.623, 13.817], [4.812, 6.923, 16.572], [2.394, 1.008, 21.249], [5.349, 8.844, 14.869], [9.81, 3.37, 24.236], [9.937, 5.623, 16.258], [2.727, 2.207, 15.05], [3.969, 6.041, 12.317], [3.223, 6.828, 13.886], [0.061, 7.141, 17.211], [2.719, 8.525, 23.3], [9.524, 8.264, 12.186], [6.751, 6.74, 21.151], [0.646, 0.838, 15.751], [10.434, 0.794, 23.794], [8.232, 7.753, 20.476], [3.63, 8.608, 15.478], [0.538, 8.183, 13.135], [6.018, 0.67, 19.373], [4.999, 7.901, 12.144], [10.258, 1.513, 17.487], [5.248, 3.477, 15.081], [8.386, 2.508, 22.334], [8.606, 5.215, 21.799]]}, "structure_after_r2SCAN": {"cell_angstrom": [10.5, 10.5, 33.0], "elements": "O O Si O O O O O O Si Si O Si Si Si O O O Si O O O Si O O O Si Si O O Si O O O Si O Si O O Si O O O O O Si O Si O Si Si O O Si Si Si O O O O O Si O O O O Si Si O O O O Hf Hf O Hf O O Hf O Hf O O Hf Hf O Hf O Hf O O O O O O Hf O O O O O Hf O Hf O O Hf Hf O O Hf O O O O O O O O O Hf O O O O Hf O O Hf Hf Hf O O Hf O Hf Hf O O O O O Hf O O O O U O O O O O O O O O U O U U O U O U O O O O O O O O O O U O U O U U O O O U O O O U O O O", "tags": "100001000111110101000100000111101001000111011101100111001001000100101010111212121111222121222211111122111121212122212122121122121111222222221122111111111111111111111111111111111111111111111111", "positions_angstrom": [[5.112, 4.24, 10.364], [2.27, 1.735, 8.596], [4.449, 5.534, 6.398], [8.019, 7.15, 5.406], [8.524, 3.012, 6.63], [4.303, 0.45, 16.088], [5.318, 6.712, 5.658], [0.569, 9.319, 8.846], [6.514, 10.289, 7.896], [2.854, 0.767, 9.766], [6.196, 4.36, 14.601], [5.804, 8.689, 9.918], [1.602, 0.94, 14.462], [0.556, 0.751, 11.607], [6.81, 8.898, 8.713], [9.353, 8.635, 16.405], [5.598, 1.404, 6.033], [8.331, 9.047, 9.332], [6.651, 0.181, 6.298], [6.735, 7.722, 7.604], [9.37, 0.597, 8.049], [6.577, 10.208, 11.98], [8.494, 4.187, 7.743], [1.124, 5.967, 8.521], [9.398, 8.479, 7.097], [2.342, 7.92, 7.375], [1.857, 1.486, 7.008], [9.782, 3.314, 10.381], [3.966, 1.727, 10.464], [6.833, 9.155, 17.459], [5.939, 2.203, 19.257], [7.057, 4.287, 8.443], [8.318, 8.82, 14.004], [2.818, 5.676, 6.304], [5.484, 4.293, 8.788], [9.982, 10.038, 11.634], [4.62, 2.615, 6.531], [8.17, 0.663, 5.861], [8.886, 5.684, 7.327], [6.176, 8.734, 11.507], [1.951, 0.246, 10.978], [2.359, 6.247, 10.922], [1.88, 10.378, 6.776], [6.792, 5.196, 15.858], [8.479, 0.657, 16.773], [0.904, 5.956, 10.164], [4.791, 5.529, 7.994], [0.049, 9.482, 19.655], [9.064, 9.902, 19.187], [1.972, 9.331, 8.01], [1.638, 6.504, 7.055], [8.398, 3.094, 11.211], [5.512, 5.352, 13.458], [4.446, 3.014, 11.285], [9.27, 1.555, 6.726], [6.573, 7.714, 5.984], [9.009, 1.298, 13.354], [0.367, 1.914, 6.449], [4.869, 4.063, 5.798], [1.749, 8.117, 16.074], [4.868, 2.918, 8.132], [9.285, 6.987, 6.444], [3.149, 9.836, 9.002], [9.774, 2.004, 19.208], [9.59, 3.572, 8.771], [6.321, 9.27, 5.511], [1.806, 4.208, 18.044], [9.541, 9.507, 8.353], [0.102, 1.936, 10.614], [3.066, 2.214, 6.211], [0.312, 4.55, 10.754], [0.346, 6.641, 6.053], [4.097, 4.054, 23.461], [7.437, 3.923, 23.413], [2.638, 8.731, 20.39], [2.332, 0.245, 26.013], [7.27, 3.122, 19.404], [7.581, 9.337, 25.535], [2.502, 6.456, 22.132], [5.83, 6.932, 27.548], [0.615, 9.491, 23.222], [3.548, 6.322, 20.057], [3.152, 4.522, 21.708], [5.934, 1.169, 22.009], [9.331, 5.493, 26.025], [2.327, 4.119, 27.498], [7.585, 2.828, 27.121], [1.51, 5.791, 17.791], [4.083, 8.08, 27.119], [0.222, 9.564, 21.248], [0.583, 6.609, 25.732], [4.08, 1.364, 25.728], [4.082, 6.611, 25.73], [2.329, 9.369, 27.481], [9.251, 4.719, 19.081], [7.655, 9.228, 23.406], [3.632, 8.709, 17.836], [0.57, 6.302, 21.7], [5.604, 2.418, 12.24], [9.049, 5.506, 23.893], [9.33, 6.931, 27.547], [2.332, 5.492, 26.025], [5.588, 2.606, 23.367], [0.306, 2.401, 23.854], [5.846, -0.186, 23.819], [5.545, 4.879, 21.54], [5.831, 5.495, 26.022], [3.907, 9.274, 23.321], [9.335, 1.678, 27.541], [5.572, 2.584, 17.707], [7.582, 8.083, 27.12], [0.242, 7.958, 19.03], [7.586, 4.087, 25.542], [0.586, 1.363, 25.723], [0.577, 9.335, 25.534], [2.293, 0.071, 23.863], [5.834, 9.375, 27.491], [2.327, 2.78, 23.345], [4.087, 9.336, 25.535], [9.336, 4.121, 27.499], [9.238, 6.563, 22.284], [2.332, 1.675, 27.548], [8.688, 3.211, 16.872], [0.105, 2.855, 21.804], [4.077, 4.085, 25.542], [4.081, 2.828, 27.123], [5.826, 5.138, 23.978], [5.832, 4.122, 27.493], [8.902, 3.286, 20.602], [7.244, 9.326, 19.636], [2.05, 2.922, 21.251], [4.916, 2.356, 20.513], [7.58, 6.612, 25.73], [9.333, 0.244, 26.015], [5.831, 1.681, 27.544], [0.582, 8.079, 27.119], [5.831, 0.246, 26.016], [2.334, 6.929, 27.551], [9.331, 9.373, 27.49], [7.583, 1.363, 25.728], [2.65, 5.542, 23.908], [7.31, 10.079, 21.614], [0.584, 2.828, 27.121], [0.582, 4.084, 25.54], [1.632, 3.85, 19.572], [9.47, 8.291, 23.361], [8.254, 6.729, 17.876], [7.459, 9.544, 15.698], [3.35, 1.264, 18.372], [10.318, 7.074, 10.632], [5.866, 5.689, 18.826], [4.407, 7.482, 22.334], [0.965, 1.339, 13.056], [1.033, -0.117, 18.699], [7.54, 7.762, 11.639], [7.011, 7.492, 22.951], [1.053, 3.031, 17.205], [3.925, 2.267, 16.494], [5.543, 8.139, 19.809], [7.411, 1.739, 12.726], [4.041, 6.571, 18.287], [6.858, 0.559, 14.643], [7.886, 4.813, 17.624], [3.43, 3.933, 12.153], [3.199, 10.246, 19.56], [4.384, -0.172, 21.703], [2.457, 10.073, 14.35], [3.363, 4.136, 17.515], [7.372, 3.467, 13.959], [4.36, 6.655, 16.478], [2.27, 1.005, 20.831], [5.25, 8.716, 14.999], [9.04, 2.954, 24.019], [9.815, 5.666, 16.184], [2.559, 2.169, 14.935], [3.893, 6.02, 12.351], [3.119, 6.846, 13.872], [-0.128, 7.13, 17.199], [2.138, 8.164, 23.203], [9.41, 8.094, 12.28], [6.075, 6.575, 21.092], [0.468, 0.795, 15.651], [9.758, 0.426, 23.834], [7.942, 7.509, 20.622], [3.46, 8.635, 15.519], [0.394, 7.876, 13.245], [6.239, 0.586, 19.4], [4.958, 7.83, 12.116], [10.131, 1.465, 17.408], [5.002, 3.389, 15.113], [7.653, 2.354, 21.881], [8.136, 4.938, 21.623]]}, "run_times": ["melt and quench of 2 cells with the learned potential PET-MAD, 64 runs (192 atoms): 3,184 to 7,906 s each on 4 vCPUs (AMD EPYC, Intel Xeon).", "r²SCAN relaxation, 128 runs (192 atoms): 1,016 to 10,690 s each on 16 vCPUs (AMD EPYC, Intel Xeon).", "HSE06 single point, 4 runs (192 atoms): 844 to 1,442 s each on 16 vCPUs (AMD EPYC)."]}